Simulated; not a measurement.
{"formula": "BaSi2B2O8", "space_group": "Pnma", "property": "lattice thermal conductivity", "of": {"temperature_K": 300}, "method": {"name": "the phonons' Boltzmann equation with three-phonon, four-phonon and isotope scattering, and wave-like tunnelling between branches, on forces from r²SCAN", "program": "The DFT code, phono3py 4.13 and FourPhonon 1.3, with our own scripts for the force constants", "known_error": "In our test of r²SCAN near 300 K on 44 crystals that are bonded in three dimensions, it lay typically 13% above single crystals' measured values and 50% above polycrystals', and one in ten was off by a factor of 2."}, "notes": ["The conductivity is a mean over directions, for the perfect lattice as it is at 0 K, whether or not that survives to this temperature.", "The force constants were fitted to the forces in 36 randomly displaced supercells, with Born charges found by perturbation theory with r²SCAN.", "The strongest bonds set the cubic forces' share, which says little of a loosely held atom.", "The carriers' medians are weighted by the heat that each mode carries, and that of the free path needn't be the product of the other two. These medians follow whichever modes still carry the heat, so more scattering can raise them.", "Branches are counted from the lowest at each wavevector.", "The phonons' mesh has 75 wavevectors, and a listed mode's share of the heat is that of all its equivalent wavevectors together. The modes nearest Γ also stand for the longer waves that the mesh misses, so their shares, and those of the lowest frequencies, depend on the mesh.", "Tunnelling between branches is in the conductivity, and is left out of the shares of the heat and of the medians.", "The grains' walls are taken to scatter every phonon. The values by axis within one grain have the bulk crystal's tunnelling.", "Wavevectors q are in the reciprocal axes of the conventional cell.", "The remaining notes are on the crystal's structure and ground state.", "The gap in r²SCAN is typically 20 to 30% too narrow, by our tests."], "structure": {"cell": {"a": 8.162, "b": 8.205, "c": 9.065}, "sites": [["Ba", "4c", 0.1118, 0.25, 0.0825], ["Si", "8d", 0.0739, 0.0668, 0.6891], ["B", "8d", 0.2278, 0.0868, 0.4106], ["O", "4c", 0.2887, 0.25, 0.3782], ["O", "4c", 0.4973, 0.25, 0.8113], ["O", "8d", 0.0692, 0.0649, 0.3387], ["O", "8d", 0.1475, 0.0305, 0.8524], ["O", "8d", 0.2199, 0.0487, 0.5692]], "relaxed_in": "r²SCAN", "starting_structure": "a measured one from the Crystallography Open Database"}, "values": {"conductivity_W_per_m_K": 4.6, "conductivity_by_axis_W_per_m_K": {"a": 3.7, "b": 6.1, "c": 4.0}, "isotopically_pure_conductivity_W_per_m_K": 4.7, "conductivity_in_100_nm_grains_W_per_m_K": 3.2, "conductivity_by_axis_within_one_100_nm_grain_W_per_m_K": {"a": 2.5, "b": 4.1, "c": 3.0}, "frequency_below_which_heat_is_carried_in_100_nm_grains_cm-1": {"50%": 77, "90%": 428}, "percent_of_heat_by_the_lowest_three_branches_in_100_nm_grains": 50, "lattice_thermal_diffusivity_mm2_per_s": 2.2, "isochoric_heat_capacity_MJ_per_m3_K": 2.05, "heat_carriers": {"median_free_path_nm": 42, "median_speed_km_per_s": 3.1, "median_lifetime_ps": 13, "percent_of_heat_capacity_that_carries_half_the_heat": 0.62}, "frequency_below_which_heat_is_carried_cm-1": {"50%": 59, "90%": 355}, "percent_of_heat_by_frequency_cm-1": {"0 to 50": 29, "50 to 100": 41, "100 to 150": 4, "150 to 200": 5, "200 to 250": 4, "250 to 300": 4, "300 to 350": 3, "350 to 400": 3, "400 to 450": 1, "450 to 500": 3, "over 500": 3}, "percent_of_heat_by_branch": {"1": 26, "2": 28, "3": 12, "4": 1, "5": 0, "6": 0, "7 to 156": 32}, "modes_that_carry_the_most_heat": [{"branch": 3, "at": "q = (0, 1/5, 0)", "equivalent_wavevectors": 2, "frequency_cm-1": 59, "speed_km_per_s": 6.6, "lifetime_ps": 19, "percent_of_heat": 5.6}, {"branch": 2, "at": "q = (0, 1/5, 0)", "equivalent_wavevectors": 2, "frequency_cm-1": 35, "speed_km_per_s": 4.1, "lifetime_ps": 49, "percent_of_heat": 5.5}, {"branch": 1, "at": "q = (0, 1/5, 0)", "equivalent_wavevectors": 2, "frequency_cm-1": 32, "speed_km_per_s": 3.5, "lifetime_ps": 63, "percent_of_heat": 5.2}, {"branch": 2, "at": "q = (1/5, 0, 0)", "equivalent_wavevectors": 2, "frequency_cm-1": 33, "speed_km_per_s": 3.9, "lifetime_ps": 50, "percent_of_heat": 5.0}, {"branch": 2, "at": "q = (1/5, 1/5, 0)", "equivalent_wavevectors": 4, "frequency_cm-1": 45, "speed_km_per_s": 3.5, "lifetime_ps": 25, "percent_of_heat": 3.7}, {"branch": 2, "at": "q = (1/5, 0, 1/3)", "equivalent_wavevectors": 4, "frequency_cm-1": 59, "speed_km_per_s": 3.5, "lifetime_ps": 17, "percent_of_heat": 3.4}, {"branch": 2, "at": "q = (0, 0, 1/3)", "equivalent_wavevectors": 2, "frequency_cm-1": 51, "speed_km_per_s": 3.8, "lifetime_ps": 19, "percent_of_heat": 3.2}, {"branch": 1, "at": "q = (0, 1/5, 1/3)", "equivalent_wavevectors": 4, "frequency_cm-1": 54, "speed_km_per_s": 2.9, "lifetime_ps": 22, "percent_of_heat": 3.0}], "heat_capacity_weighted_anharmonic_linewidth_percent_of_frequency": 1.2, "cubic_forces_at_classical_thermal_displacements_percent_of_harmonic": 12, "four_phonon_percent_of_heat_carrying_phonons_scattering": 6, "tunnelling_percent_of_conductivity": 11}, "ground_state": {"method": "r²SCAN", "program": "dft", "energy_above_hull_meV_per_atom": 0, "magnetic_order": "none"}, "notes_on_the_results": {"notes": ["The conductivity would be 6% higher without four-phonon scattering, and unchanged in the relaxation-time approximation.", "Our own correction for the longest sound waves, which phono3py's mesh samples poorly, gives 17% of the conductivity.", "Tunnelling isn't calculated again for the mean values without four-phonon scattering, with one isotope of each element and in grains, but is held at 0.52 W/(m K).", "By the fitted force constants, the lowest optical mode at Γ is 75 cm⁻¹, moving the atoms mostly along a, with 88% of its kinetic energy on Ba; and the lowest mode of the waves that double the cell, at q = (0, 0, 1/2), is 62 cm⁻¹, moving the atoms mostly along a, with 67% of its kinetic energy on Ba and 22% on O.", "A separate calculation of its harmonic spectrum, by frozen waves, found no imaginary mode at its own wavevectors."]}, "run_times": {"this_property": ["Drawing of randomly displaced supercells: 4 s on 4 vCPUs (Intel Xeon).", "r²SCAN single point, 40 runs: from 12 s (156 atoms, 2 k-points) to 67 s (260 atoms, 4 k-points) on 16 vCPUs (AMD EPYC), summing to 17 min.", "r²SCAN DFPT permittivity and Born charges with their ground state (52 atoms, 3×3×3 k-mesh, further k-points of its own for the field's response): 36 s on 16 vCPUs (AMD EPYC).", "phono3py and FourPhonon, phonon Boltzmann transport with three-phonon scattering and randomly sampled four-phonon processes, after a fit of force constants to given forces (52 atoms, 75 three-phonon q-points): 9.8 min on 16 vCPUs (AMD EPYC).", "Together these used 7.4 vCPU-hours."]}}